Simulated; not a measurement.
{"formula": "Ag5Au6Sn", "space_group": "Immm", "property": "Mössbauer parameters", "of": {"nucleus": "197Au"}, "method": {"name": "r²SCAN", "program": "dft", "known_error": "Those of linear gold(I) were 11 to 38% too small, and those of square-planar gold(III) up to 1.9 mm/s off, most of all where the measured one is near zero."}, "notes": ["Spin–orbit coupling is left out, which can move the gradients at and beside Au and Sn. In our tests it moved some heavy elements' by next to nothing, and Bi's in Bi₂Se₃ by over half.", "Where the asymmetry is near 1, the signs and Vzz's axis say little."], "caution": "Some of these results are doubtful; see the notes after them.", "structure": {"cell": {"a": 4.186, "b": 8.151, "c": 12.56}, "sites": [["Ag", "2a", 0, 0, 0], ["Ag", "4i", 0, 0, 0.3265], ["Ag", "4j", 0.5, 0, 0.1634], ["Au", "4h", 0, 0.2502, 0.5], ["Au", "8l", 0, 0.2505, 0.1679], ["Sn", "2d", 0.5, 0, 0.5]], "relaxed_in": "r²SCAN", "starting_structure": "a calculated one from the Alexandria database"}, "values": {"sites": {"Au1": {"isomer_shift_mm_per_s": null, "quadrupole_splitting_mm_per_s": -0.63, "Vzz_1e21_V_per_m2": -5.29, "asymmetry": 0.88, "Vzz_axis": "along c"}, "Au2": {"isomer_shift_mm_per_s": null, "quadrupole_splitting_mm_per_s": 0.49, "Vzz_1e21_V_per_m2": 4.29, "asymmetry": 0.69, "Vzz_axis": "at 37° to its shortest bond (to Ag)"}}}, "ground_state": {"method": "r²SCAN", "program": "dft", "energy_above_hull_meV_per_atom": 32, "magnetic_order": "none"}, "notes_on_the_results": {"notes": ["The parameters are for atoms at rest. Velocities are for the γ ray of 77.3 keV. The splitting has the sign of eQVzz, for the ground level's tabulated quadrupole moment Q of +547 mb (Stone, IAEA, INDC(NDS)-0833, 2021). A site's number counts its element's sites in the structure's order.", "At Au1 the isomer shift comes out as +0.91 mm/s.", "At Au1, a coarser mesh of k-points changes the quadrupole splitting by 0.03 mm/s.", "At Au2 the isomer shift comes out as +0.62 mm/s.", "By Löwdin's projections in the DFT code, Au1's d orbitals hold 9.76 electrons, and dxy + dx²−y² − (dxz + dyz)/2 − dz² is −0.03, with z along the axis of Vzz; Au2's d orbitals hold 9.78 electrons, and dxy + dx²−y² − (dxz + dyz)/2 − dz² is 0.00, with z along the axis of Vzz. These counts move charge from anions to cations, so they compare only between sites with like neighbours, and to about 0.03 electron. A positive imbalance makes Vzz more positive, but uneven p orbitals, which aren't counted, often outweigh it.", "The isomer shift is against a source in Pt, from the density at the nucleus by a straight line that is fitted to the measured shifts of 12 sites. It misses those by nearly a fifth of their range, so the shift isn't given as a value."]}, "run_times": {"this_property": ["r²SCAN single point with electric field gradients (12 atoms, 864 k-points): 2.0 min on 4 vCPUs (Intel Xeon).", "r²SCAN single point with electric field gradients on a coarser k-mesh as a check (12 atoms, 384 k-points): 20 s on 4 vCPUs (Intel Xeon).", "r²SCAN single point (12 atoms, 384 k-points): 97 s on 4 vCPUs (Intel Xeon).", "Together these used 16 vCPU-minutes."]}}